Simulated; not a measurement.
{"formula": "LaAuSb", "space_group": "Cm", "property": "band gap", "method": {"name": "HSE06, without phonons or spin–orbit coupling, but for the values that name the coupling", "program": "dft", "known_error": "In our tests HSE06 closed several narrow gaps, of up to 0.3 eV, and an optical one of 0.75 eV. A zero can also be false where the real crystal has a lower symmetry."}, "values": {"band_gap_eV": 0.0, "band_gap_with_spin_orbit_eV": 0.0}, "structure": {"cell": {"a": 16.694, "b": 4.467, "c": 4.53, "beta": 105.75}, "sites": [["La", "2a", 0, 0, 0], ["La", "2a", 0.247, 0, 0.7291], ["Au", "2a", 0.4123, 0, 0.5637], ["Au", "2a", 0.6694, 0, 0.1662], ["Sb", "2a", 0.5794, 0, 0.5761], ["Sb", "2a", 0.8342, 0, 0.2716]], "relaxed_in": "r²SCAN+rVV10", "starting_structure": "a calculated one from the Alexandria database"}, "ground_state": {"method": "r²SCAN+rVV10", "program": "dft", "energy_above_hull_meV_per_atom": 71, "band_gap_eV": 0.0, "band_gap_with_spin_orbit_eV": 0.0, "magnetic_order": "none"}, "notes_on_the_results": {"notes": ["When HSE06 is made self-consistent with spin–orbit coupling, there is still no gap.", "The remaining notes are on the crystal's structure and ground state.", "Another structure of this formula, a measured one (COD 4123309) in space group P6_3/mmc, lies 67 meV per atom below the crystal."]}, "run_times": {"this_property": ["HSE06 single point with band energies (6 atoms, 120 k-points, bands at 7 k-points): 29 s on 16 vCPUs (AMD EPYC).", "r²SCAN+SOC single point with band energies (6 atoms, 160 k-points, with a search for the band edges over many further k-points): 32 s on 16 vCPUs (Intel Xeon).", "HSE06+SOC single point with band energies (6 atoms, 120 k-points, bands at 3 k-points): 8.1 min on 16 vCPUs (Intel Xeon).", "r²SCAN single point, 2 runs (6 atoms): 7 s (64 k-points) and 50 s (512 k-points) on 4 vCPUs.", "r²SCAN single point with band energies (6 atoms, 280 k-points, bands at 348 k-points): 27 s on 16 vCPUs (Intel Xeon).", "Together these used 2.6 vCPU-hours."]}}